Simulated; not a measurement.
{"formula": "BiCoPa2O8", "space_group": "I-4", "property": "magnetic ground state among collinear orders", "method": {"name": "r²SCAN+U (U = 2.3 eV on Co)", "program": "dft", "known_error": "On oxides and halides with a U in our tests, it told rightly whether a magnet has a net moment or is an antiferromagnet in 158 of 184, missed measured ordered moments by 0.3 μB on average, and gave an order to 10 of 11 that really have none."}, "notes": ["The moments are spins alone, and a site's is that within a sphere whose radius is about 0.4 of its atom's shortest bond.", "A label such as O2 counts that element's sites, in the structure's order.", "The values with spin–orbit coupling rest on a further run, with no atom moved and the spins started along c. All the others leave it out.", "Few compounds of Pa have been made, so a missing competing phase is likelier than usual.", "In our tests on oxides, the gap in r²SCAN with a U missed measured ones by 0.5 eV on average, and was about as often too wide as too narrow."], "caution": "Some of these results are doubtful; see the notes after them.", "structure": {"cell": {"a": 5.366, "c": 10.889}, "sites": [["Bi", "2a", 0, 0, 0], ["Co", "2c", 0, 0.5, 0.25], ["Pa", "2b", 0, 0, 0.5], ["Pa", "2d", 0, 0.5, 0.75], ["O", "8g", 0.1893, 0.292, 0.599], ["O", "8g", 0.2037, 0.2702, 0.3416]], "relaxed_in": "r²SCAN+U (U = 2.3 eV on Co)", "starting_structure": "a calculated one from the Alexandria database"}, "values": {"magnetic_order": "antiferromagnetic", "kind_of_order_is_decided_in_this_method": true, "net_moment_μB_per_formula_unit": 0.0, "site_moments_μB": {"Co": [2.94, -2.94], "O2": [0.15, -0.15]}, "with_spin_orbit": {"sizes_of_spin_moments_μB": {"Co": 2.94, "O": {"from": 0.0, "to": 0.15}}}, "without_it_on_the_same_k_points": {"sizes_of_spin_moments_μB": {"Co": 2.94, "O": {"from": 0.0, "to": 0.15}}}, "list_of_orders": [{"order": "the ground state's order (spins opposed in all of the Co–Co pairs at 5.37 Å and half at 6.64 Å)", "energy_meV_per_magnetic_atom": -0.6}, {"order": "spins opposed in half of the Co–Co pairs at 5.37 Å and half at 6.64 Å", "energy_meV_per_magnetic_atom": -0.2}, {"order": "parallel spins", "energy_meV_per_magnetic_atom": 0}, {"order": "spins opposed in none of the Co–Co pairs at 5.37 Å and all at 6.64 Å", "energy_meV_per_magnetic_atom": 0.2}]}, "ground_state": {"method": "r²SCAN+U", "program": "dft", "energy_above_hull_meV_per_atom": 98}, "notes_on_the_results": {"notes": ["By their coarse meshes of k-points, the list's energies can be several meV off.", "The lowest orders that were compared lie within 1 meV per magnetic atom of each other, so in this method the crystal would order only below about 10 K, if at all, unless other pairs of spins couple more strongly.", "Spins are opposed in all of the Co–Co pairs at 5.37 Å and in half at 6.64 Å. The spins form alternating (110) layers, 3.8 Å apart.", "This is the lowest state found from five collinear starts. The list's distances and energies, per Co, are from rougher runs with fewer k-points, on the structure relaxed from parallel spins. With the full k-points, and relaxed only where that promised a gain, this state lies 0.6 meV per Co below parallel spins. Relaxing this order promised next to no gain, so its structure is the one to which the parallel start relaxed. The list leaves out the state without moments, which lies at +3022.", "The electrons with a U may settle in several states, and this is the lowest that a search found in this cell."]}}